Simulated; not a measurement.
{"formula": "Na2NiH6", "space_group": "Fm-3m", "property": "infrared spectrum", "method": {"name": "r²SCAN, from the harmonic vibrations at Γ and the Born charges", "program": "dft", "known_error": "In our tests of r²SCAN on 200 measured infrared and Raman lines of 41 crystals, half of the frequencies were within 1.6% and nine in ten within 7%, soft ones worst, but no intensity was compared with a measurement."}, "notes": ["By symmetry, the optical modes are A1g + Eg + 2T2g, seen in Raman spectra alone; 3T1u, seen in infrared spectra alone; and T1g + T2u, seen in neither.", "The lines are at their harmonic, transverse frequencies. Stability away from Γ wasn't calculated. Intensities are areas, averaged over directions and for a mole of the formula as it's written. A relative one has the largest as 100, and is null where symmetry forbids the line. Only the main shares of the kinetic energy are given. A line with no motion named may still stretch bonds.", "The remaining notes are on the crystal's structure and ground state.", "The gap in r²SCAN is typically 20 to 30% too narrow, by our tests."], "structure": {"cell": {"a": 7.034}, "sites": [["Na", "8c", 0.25, 0.25, 0.25], ["Ni", "4a", 0, 0, 0], ["H", "24e", 0.2118, 0, 0]], "relaxed_in": "r²SCAN", "starting_structure": "a calculated one from the Alexandria database"}, "values": {"infrared_active_lines": 3, "strongest_line_cm-1": 1789, "its_intensity_km_per_mol": 4018, "total_intensity_km_per_mol": 4657, "highest_polar_longitudinal_frequency_cm-1": 1858, "lines": [{"frequency_cm-1": 163, "symmetry": "T2g", "relative_intensity": null, "raman_active": true, "kinetic_energy": "Na 100%"}, {"frequency_cm-1": 167, "symmetry": "T1u", "relative_intensity": 12, "raman_active": false, "kinetic_energy": "Na 58%, Ni 40%"}, {"frequency_cm-1": 388, "symmetry": "T1g", "relative_intensity": null, "raman_active": false, "kinetic_energy": "H 100%", "motion": "turns NiH₆ groups"}, {"frequency_cm-1": 752, "symmetry": "T2u", "relative_intensity": null, "raman_active": false, "kinetic_energy": "H 100%", "motion": "bends NiH₆ groups"}, {"frequency_cm-1": 858, "symmetry": "T1u", "relative_intensity": 4, "raman_active": false, "kinetic_energy": "H 96%", "motion": "bends NiH₆ groups"}, {"frequency_cm-1": 973, "symmetry": "T2g", "relative_intensity": null, "raman_active": true, "kinetic_energy": "H 100%", "motion": "bends NiH₆ groups"}, {"frequency_cm-1": 1789, "symmetry": "T1u", "relative_intensity": 100, "raman_active": false, "kinetic_energy": "H 96%", "motion": "stretches Ni–H antisymmetrically"}, {"frequency_cm-1": 1975, "symmetry": "A1g", "relative_intensity": null, "raman_active": true, "kinetic_energy": "H 100%", "motion": "stretches Ni–H symmetrically"}, {"frequency_cm-1": 2012, "symmetry": "Eg", "relative_intensity": null, "raman_active": true, "kinetic_energy": "H 100%", "motion": "stretches Ni–H antisymmetrically"}]}, "ground_state": {"method": "r²SCAN", "program": "dft", "energy_above_hull_meV_per_atom": 0, "magnetic_order": "none"}, "notes_on_the_results": {"notes": ["The Born charges, as means over directions and each element's atoms, are 1.01 for Na, −0.52 for Ni and −0.25 for H. A flat surface's strongest phonon polariton, at which the permittivity is −1, lies at 1841 cm⁻¹."]}, "run_times": {"this_property": ["r²SCAN DFPT Γ-point phonons, permittivity and Born charges with their ground state (9 atoms, 5×5×5 k-mesh, 6×6×6 k-mesh for the field's response in a reduced basis): 72 s on 4 vCPUs (AMD EPYC)."]}}